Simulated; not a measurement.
{"material": "amorphous SiO₂/largely crystalline HfO₂ with an oxide layer of 50% Al and 50% Mg, at 3.6×10¹⁴ cations/cm²", "family": "thinner and thicker dipole layers between amorphous silica and largely crystalline hafnia", "design": {"dopant": "Mg", "codopant": "Al", "share": 50, "cations": 4}, "added_cations_1e14_per_cm2": {"Al": 1.81, "Mg": 1.81}, "method": "Learned potentials made this structure. NEP89 quenched the two films, and PET-MAD relaxed them, and then, with every mass set to 25 u, melted the middle of the stack at 5000 K, held it at 3200 K for 4.5 ps, cooled it to 1400 K in 9 ps and then to 100 K, and relaxed it. r²SCAN at 500 eV (PAW, Γ point, dipole correction) then relaxed it for up to 12 steps, towards 0.12 eV/Å. Atoms tagged 0 stayed where the potentials put them, and those tagged 2 moved as one body. The undoped stacks' and crystalline oxides' values were calculated beforehand in the DFT code, with the same PAW files. A threshold shift is the vacuum step of a blank, which is the same stack with a layer of HfO₂, less this stack's. The blank's layer has as many cations as this one. What HSE06 adds to the blank is taken from a blank with eight. No cell was tested for whether bonds still join the silica to the hafnia.", "check_against_measurements": "At this dose the method failed its check. With La, Al and Y, mean shifts from the blank were 0.165 V off, where predicting no shift gives 0.166, though the three came out in the measured order. From the stack with no layer, which wasn't the check's zero, they were 0.05 V off. The measured values were interpolated or scaled from other doses, and the other elements and quantities are unchecked at this one. Measured with Al alone, in other stacks: +40 mV for each 10¹⁴/cm² (Suarez-Segovia et al., IEEE Electron Device Letters), and +0.12 V for 0.56 nm of its oxide (Zheng et al., IEEE Transactions on Electron Devices, 2022). Measured with Mg alone, in other stacks: −0.2 V (Ritzenthaler et al., ICICDT 2015) and −0.5 V (Sato et al., VLSI Symposium 2008), both at unknown doses.", "limits": "There is no silicon channel, gate metal or fixed charge, and the layer was put at the interface by hand. The potentials have no explicit long-range electrostatics. PET-MAD's energies favour large dipoles more than r²SCAN's do, so it probably exaggerates differences between layers. The slab's free faces can set its gap. The melt's height is fixed by an assumed volume for each oxide, which the added thickness mostly repeats.", "note": "This is one small glass. Its step scatters from glass to glass by 0.6 to 1.2 V, depending on the layer, so only the mean of many is a prediction. A state's shares are as the DFT code divides it among the atoms, and another division would give other shares.", "zero_of_the_shifts": "The blank only adds HfO₂ to HfO₂, which should shift nothing, yet its vacuum step lies 0.21 ± 0.05 V from that of the stack with no layer, for an unknown cause. So the zero of these shifts is unsure by about that much, and those from the blank were mostly more negative than the measured ones. This layer's mean shift is negative from the blank and positive from the stack with no layer, so the calculation doesn't show which way it moves a threshold.", "threshold_shift_of_all_cells_V": {"mean": -0.054, "standard_error": 0.075, "cells": 126, "mean_from_the_stack_with_no_layer": 0.156}, "r2SCAN": {"vacuum_step_hafnia_less_silica_eV": -2.252, "slab_gap_eV": 3.575, "highest_filled_state_shares": {"Si": 0.01, "O": 0.95, "Hf": 0.02, "Mg": 0.0, "Al": 0.01}, "lowest_empty_state_shares": {"Si": 0.0, "O": 0.4, "Hf": 0.6, "Mg": 0.0, "Al": 0.0}, "threshold_shift_V": 0.917, "largest_force_left_eV_per_angstrom": 0.078, "dopants": {"Al": {"effective_coordination_number": 3.94, "oxygen_bond_angstrom": 1.751, "share_of_its_oxygens_on_Si": 0.62, "share_of_its_oxygens_on_Hf": 0.5}, "Mg": {"effective_coordination_number": 4.4, "oxygen_bond_angstrom": 2.053, "share_of_its_oxygens_on_Si": 0.67, "share_of_its_oxygens_on_Hf": 0.44}}, "Si_O_Si_bridges": 41, "oxygens_on_one_Si": 14, "O_O_bonds": 0}, "structure_from_the_learned_potentials": {"cell_angstrom": [10.5, 10.5, 28.0], "elements": "Si O O Si Si O O O O Si O O O Si O Si O Si O O O O Si O Si Si Si Si O O Si O O O Si Si Si Si O O O O Si O O O Si O O O O O O O O Si O O O O O O O O O Si O Si O Si O Si O O O Hf O O Hf O Hf Hf Hf O O Hf Hf O Hf O O O Hf O Hf O O O O O Hf Hf O O Hf O Hf O O O O O O Hf Hf O O Hf O O O O O Hf O Hf O O O Hf O Hf O O O Hf Hf O O Hf O O O O O O O O Mg Al Al O Mg", "tags": "011110101110101011011100011100110011010010000101001111111101111000100001212211212121211222211211112122212211112111122122121122222212211212112121111111111", "positions_angstrom": [[6.169, 8.598, 8.773], [7.75, 9.905, 11.959], [9.72, 3.166, 10.074], [9.15, 10.099, 11.201], [8.457, 5.241, 13.789], [3.147, 6.063, 7.014], [3.222, 5.193, 10.965], [7.966, 6.501, 6.27], [5.514, 8.097, 10.164], [10.23, 7.572, 15.108], [8.526, 3.802, 14.649], [3.481, 0.656, 8.433], [7.092, 5.933, 14.069], [1.668, 5.991, 7.704], [6.001, 7.932, 12.729], [1.436, 3.488, 6.404], [2.283, 9.665, 12.684], [3.271, 0.333, 13.166], [7.749, 8.847, 8.964], [3.23, 0.462, 14.836], [4.997, 1.145, 10.454], [2.107, 7.247, 11.886], [9.06, 3.06, 6.75], [9.16, 4.525, 7.395], [2.323, 1.757, 8.621], [10.049, 4.004, 11.449], [4.487, 4.914, 11.917], [1.915, 6.097, 10.755], [2.502, 4.258, 5.391], [5.231, 5.897, 5.614], [8.706, 7.79, 9.727], [8.909, 4.865, 12.273], [0.892, 1.212, 9.143], [1.892, 6.64, 9.183], [6.287, 7.214, 11.309], [7.231, 3.289, 15.551], [6.396, 6.218, 6.757], [2.27, 8.148, 13.23], [6.425, 4.864, 7.695], [9.197, 1.808, 7.784], [9.693, 6.013, 14.726], [5.918, 7.503, 7.613], [6.14, 3.351, 7.118], [2.119, 2.193, 7.069], [5.834, 2.175, 8.187], [2.949, 2.71, 9.805], [3.899, 4.96, 6.041], [4.312, 5.228, 13.498], [10.445, 3.09, 5.81], [4.702, 3.563, 6.369], [3.613, 8.058, 14.204], [3.002, 1.593, 12.214], [0.63, 5.151, 11.044], [10.479, 2.878, 12.522], [5.722, 5.727, 11.33], [3.917, 2.214, 11.039], [4.808, 3.356, 11.715], [8.921, 0.658, 10.002], [7.493, 2.953, 6.235], [0.931, 1.246, 14.25], [7.825, 7.033, 10.85], [10.297, 0.243, 12.123], [8.842, 1.19, 14.023], [9.209, 6.753, 8.601], [0.376, 6.528, 6.783], [5.028, 0.92, 8.852], [9.76, 8.708, 10.548], [9.854, 1.72, 9.266], [5.696, 10.062, 8.352], [9.309, 6.097, 7.153], [1.32, 4.409, 7.764], [10.235, 1.429, 13.225], [7.39, 10.078, 20.791], [3.925, 9.953, 17.273], [2.137, 2.342, 22.556], [5.641, 3.714, 21.081], [0.298, 7.559, 16.653], [3.795, 2.532, 17.276], [3.892, 6.298, 22.184], [2.67, 6.338, 18.199], [2.14, 3.712, 21.084], [4.101, 7.857, 18.134], [9.14, 8.964, 21.084], [5.628, 8.798, 19.047], [5.643, 5.152, 22.607], [7.576, 1.683, 18.439], [0.767, 6.89, 18.432], [7.389, 7.552, 20.6], [0.392, 6.299, 22.184], [0.387, 7.551, 20.599], [9.14, 7.594, 22.557], [5.793, 0.996, 18.851], [3.893, 1.084, 18.535], [5.642, 10.402, 22.607], [1.921, 1.893, 15.785], [7.675, 10.186, 17.429], [9.022, 8.598, 14.929], [8.757, 3.614, 18.95], [2.137, 7.592, 22.559], [1.69, 1.23, 18.14], [2.139, 8.963, 21.085], [7.392, 6.299, 22.183], [3.885, 7.551, 20.6], [7.658, 1.94, 16.385], [0.39, 1.05, 22.182], [0.39, 10.077, 20.793], [0.324, 3.047, 18.475], [5.32, 6.157, 18.539], [2.774, 3.24, 14.793], [5.832, 3.157, 14.835], [0.386, 2.301, 20.597], [10.351, 10.426, 16.412], [4.303, 5.049, 16.246], [7.508, 8.503, 18.418], [8.503, 10.445, 15.515], [9.14, 10.402, 22.607], [3.884, 2.301, 20.598], [4.626, 9.518, 15.358], [0.392, 4.828, 20.794], [2.141, 10.401, 22.608], [0.333, 2.991, 16.51], [5.638, 2.344, 22.553], [2.156, 3.772, 19.008], [3.942, 4.553, 18.068], [2.143, 5.151, 22.609], [3.891, 1.05, 22.182], [9.138, 2.344, 22.553], [3.891, 4.827, 20.794], [5.638, 7.593, 22.555], [9.141, 3.715, 21.081], [4.821, 10.359, 13.097], [7.391, 1.05, 22.18], [3.89, 10.077, 20.794], [0.029, 5.14, 17.96], [7.39, 4.415, 16.732], [5.64, 8.965, 21.083], [7.144, 5.176, 18.497], [7.386, 2.303, 20.597], [5.72, 3.712, 18.952], [0.328, 10.227, 18.239], [9.142, 5.152, 22.607], [9.533, 1.206, 18.726], [7.391, 4.83, 20.791], [1.93, 8.828, 18.874], [9.419, 8.815, 19.012], [6.566, 9.828, 14.795], [0.977, 7.851, 14.142], [5.047, 7.818, 16.355], [5.348, 6.714, 14.398], [6.415, 9.632, 12.988], [4.298, 4.023, 14.838], [8.003, 6.793, 17.74], [9.726, 4.623, 16.19]]}, "structure_after_r2SCAN": {"cell_angstrom": [10.5, 10.5, 28.0], "elements": "Si O O Si Si O O O O Si O O O Si O Si O Si O O O O Si O Si Si Si Si O O Si O O O Si Si Si Si O O O O Si O O O Si O O O O O O O O Si O O O O O O O O O Si O Si O Si O Si O O O Hf O O Hf O Hf Hf Hf O O Hf Hf O Hf O O O Hf O Hf O O O O O Hf Hf O O Hf O Hf O O O O O O Hf Hf O O Hf O O O O O Hf O Hf O O O Hf O Hf O O O Hf Hf O O Hf O O O O O O O O Mg Al Al O Mg", "tags": "011110101110101011011100011100110011010010000101001111111101111000100001212211212121211222211211112122212211112111122122121122222212211212112121111111111", "positions_angstrom": [[6.169, 8.598, 8.773], [7.884, 9.825, 11.97], [9.742, 3.162, 10.055], [9.244, 10.071, 11.155], [8.562, 5.112, 13.756], [3.147, 6.063, 7.014], [3.354, 5.171, 10.856], [7.966, 6.501, 6.27], [5.566, 8.057, 10.179], [10.329, 7.407, 15.058], [8.648, 3.646, 14.569], [3.481, 0.656, 8.433], [7.193, 5.772, 14.062], [1.668, 5.991, 7.704], [6.099, 7.828, 12.732], [1.436, 3.488, 6.404], [2.37, 9.555, 12.667], [3.366, 0.215, 13.13], [7.749, 8.847, 8.964], [3.377, 0.308, 14.807], [5.022, 1.092, 10.451], [2.219, 7.157, 11.859], [9.06, 3.06, 6.75], [9.16, 4.525, 7.395], [2.323, 1.757, 8.621], [10.152, 3.952, 11.421], [4.586, 4.856, 11.834], [2.01, 6.036, 10.715], [2.502, 4.258, 5.391], [5.231, 5.897, 5.614], [8.735, 7.803, 9.703], [9.009, 4.803, 12.234], [0.892, 1.212, 9.143], [1.892, 6.64, 9.183], [6.367, 7.149, 11.286], [7.348, 3.086, 15.432], [6.396, 6.218, 6.757], [2.362, 8.038, 13.202], [6.425, 4.864, 7.695], [9.197, 1.808, 7.784], [9.815, 5.846, 14.693], [5.918, 7.503, 7.613], [6.14, 3.351, 7.118], [2.119, 2.193, 7.069], [5.834, 2.175, 8.187], [2.963, 2.68, 9.825], [3.899, 4.96, 6.041], [4.41, 5.143, 13.422], [10.445, 3.09, 5.81], [4.702, 3.563, 6.369], [3.69, 7.927, 14.186], [3.083, 1.499, 12.218], [0.757, 5.071, 11.035], [10.609, 2.816, 12.476], [5.851, 5.642, 11.272], [3.947, 2.159, 11.033], [4.867, 3.288, 11.687], [8.923, 0.662, 10.01], [7.493, 2.953, 6.235], [1.125, 1.122, 14.133], [7.913, 7.036, 10.86], [10.447, 0.192, 12.015], [9.033, 1.078, 13.962], [9.209, 6.753, 8.601], [0.376, 6.528, 6.783], [5.028, 0.92, 8.852], [9.839, 8.706, 10.459], [9.854, 1.72, 9.266], [5.696, 10.062, 8.352], [9.309, 6.097, 7.153], [1.32, 4.409, 7.764], [10.406, 1.348, 13.144], [7.553, 9.778, 20.665], [4.06, 9.711, 17.201], [2.3, 2.043, 22.431], [5.804, 3.414, 20.956], [0.418, 7.408, 16.596], [3.957, 2.292, 17.158], [4.055, 5.998, 22.058], [2.826, 6.091, 18.055], [2.303, 3.413, 20.958], [4.26, 7.614, 18.01], [9.303, 8.664, 20.958], [5.804, 8.52, 18.926], [5.806, 4.852, 22.482], [7.729, 1.432, 18.311], [0.926, 6.646, 18.327], [7.552, 7.252, 20.474], [0.555, 5.999, 22.058], [0.55, 7.251, 20.474], [9.303, 7.294, 22.431], [5.947, 0.735, 18.725], [4.044, 0.857, 18.433], [5.805, 10.103, 22.481], [2.086, 1.737, 15.696], [7.852, 9.966, 17.317], [9.091, 8.398, 14.886], [8.918, 3.356, 18.828], [2.3, 7.293, 22.433], [1.839, 0.975, 18.009], [2.302, 8.663, 20.96], [7.555, 5.999, 22.058], [4.048, 7.251, 20.475], [7.775, 1.729, 16.26], [0.553, 0.75, 22.056], [0.553, 9.777, 20.668], [0.473, 2.787, 18.36], [5.467, 5.902, 18.425], [2.912, 3.114, 14.724], [5.956, 2.965, 14.691], [0.549, 2.001, 20.472], [10.511, 10.237, 16.256], [4.494, 4.854, 16.143], [7.666, 8.257, 18.251], [8.649, 10.286, 15.392], [9.303, 10.102, 22.482], [4.047, 2.001, 20.472], [4.763, 9.355, 15.281], [0.555, 4.528, 20.669], [2.304, 10.102, 22.482], [0.46, 2.77, 16.407], [5.801, 2.044, 22.427], [2.322, 3.498, 18.887], [4.101, 4.317, 17.939], [2.306, 4.851, 22.483], [4.054, 0.75, 22.056], [9.3, 2.044, 22.427], [4.054, 4.527, 20.668], [5.801, 7.294, 22.43], [9.304, 3.415, 20.956], [4.911, 10.229, 13.031], [7.554, 0.75, 22.054], [4.053, 9.777, 20.668], [0.194, 4.904, 17.861], [7.48, 4.166, 16.651], [5.803, 8.665, 20.957], [7.29, 4.932, 18.405], [7.549, 2.003, 20.471], [5.875, 3.448, 18.842], [0.478, 9.958, 18.07], [9.304, 4.853, 22.482], [9.692, 0.937, 18.588], [7.554, 4.53, 20.666], [2.094, 8.561, 18.764], [9.571, 8.552, 18.888], [6.691, 9.731, 14.722], [1.058, 7.724, 14.09], [5.252, 7.634, 16.252], [5.466, 6.566, 14.388], [6.513, 9.535, 12.927], [4.443, 3.878, 14.7], [8.178, 6.525, 17.635], [9.864, 4.408, 16.104]]}, "run_times": ["melt and quench of 2 cells with the learned potential PET-MAD, 64 runs (153 atoms): 1,910 to 5,342 s each on 4 vCPUs (AMD EPYC, Intel Xeon).", "r²SCAN relaxation, 128 runs (153 atoms): 105 to 599 s each on 16 vCPUs (AMD EPYC, Intel Xeon).", "HSE06 single point, 3 runs (153 atoms): 315 to 392 s each on 16 vCPUs (AMD EPYC)."]}